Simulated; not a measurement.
{"formula": "Tl2Ag2NpS4", "space_group": "C2/m", "property": "refractive index and optical absorption", "method": {"name": "r²SCAN by independent particles, moved to HSE06's gap, without excitons, local fields, phonons or spin–orbit coupling", "program": "dft", "known_error": "We have no test on magnets, and in our tests on 54 other crystals with direct gaps over 1.2 eV, it missed the refractive index measured below the gap by 3% on average."}, "notes": ["Spin–orbit coupling, which is left out, splits a partly filled f shell, and may change the gap and this spectrum markedly.", "The onsets share the error of HSE06's gap. We have no test on such magnets, and in our tests on four magnetic dioxides of actinides HSE06 missed the measured gap by 0.3 eV on average.", "Coordinates of k are in the reciprocal axes of the conventional cell.", "The remaining notes are on the crystal's structure and ground state.", "A partly filled 5f shell has several states in r²SCAN, and a calculation can end in one that is up to 0.1 eV per atom above the lowest, with another gap and another ranking of the magnetic orders.", "The ground state's moments on neptunium are the spins alone, without the orbital moments that spin–orbit coupling brings. The real moments on neptunium, and their order, may be quite different, or they may vanish.", "r²SCAN puts the filled 5f levels of neptunium too high and the empty ones too low, so the real gap may be much wider than r²SCAN's.", "With spin–orbit coupling a gap in r²SCAN is usually too narrow, so it needn't be nearer the real one than the gap without.", "r²SCAN can choose the wrong magnetic order, or give one to a crystal that really has none."], "caution": "Some of these results are doubtful; see the notes after them.", "structure": {"cell": {"a": 15.039, "b": 4.112, "c": 7.675, "beta": 111.72}, "sites": [["Tl", "4i", 0.1391, 0, 0.5671], ["Ag", "4i", 0.3207, 0, 0.0262], ["Np", "2a", 0, 0, 0], ["S", "4i", 0.1931, 0, 0.1921], ["S", "4i", 0.4941, 0, 0.2337]], "relaxed_in": "r²SCAN", "starting_structure": "a calculated one from the Alexandria database"}, "values": {"refractive_index_at_long_wavelengths": 2.74, "electronic_permittivity": 7.53, "refractive_index_at_589_nm": 3.23, "refractive_index_at_589_nm_by_polarisation": {"at 8° from c": 3.05, "along b": 3.16, "nearly perpendicular to the bc plane": 3.48}, "birefringence_at_long_wavelengths": 0.137, "birefringence_at_589_nm": 0.436, "abbe_number": null, "onset_of_direct_absorption_at_1_per_μm_eV": 2.06, "onset_above_band_gap_eV": 0.38, "onset_of_direct_absorption_at_10_per_μm_eV": 2.44, "direct_absorption_at_589_nm_per_μm": 2.1, "efficiency_of_an_ideal_solar_cell_0.5_μm_thick_by_direct_absorption_percent": 16.5}, "ground_state": {"method": "r²SCAN", "program": "dft", "energy_above_hull_meV_per_atom": 3, "magnetic_order": "ferromagnetic", "kind_of_order_is_decided_in_this_method": false}, "notes_on_the_results": {"notes": ["Every transition is moved up by 0.91 eV, which makes the least direct gap 2.05 eV, as in HSE06. The band gap in HSE06 is 1.68 eV, and without phonons nothing is absorbed between the two.", "The transition across r²SCAN's least direct gap, at the zone-boundary point k = (0.5, 0.5, 0), is forbidden or nearly so: its Kane energy 2|p|²/m is under 0.01 eV. The first transition at that point whose mean Kane energy is 1 eV or more lies 2.07 eV higher.", "Some polarisation reaches 1 per μm at 2.05 eV, and at 2.13 eV all of them do, a spread of 0.08 eV. The first polarisation lies perpendicular to the ab plane and the last along b, 90° apart.", "Up to 9 eV, the mean ε₂, smoothed by 0.1 eV, has peaks of 2.7 at 2.5 eV and 9.6 at 4.9 eV.", "Light of 589 nm lies above the direct gap, so the index there is the real part of a complex one, which we haven't tested and which can change fast with the wavelength. The mean index rises by 0.0595 from 656 to 486 nm, for an Abbe number of 37.5, which doesn't count, since the crystal absorbs at or near those wavelengths.", "The mean indices, the absorption, its onsets and the efficiency are from n and k averaged over the three principal polarisations, whose permittivities are the eigenvalues of the complex tensor. The electronic permittivity is the mean of those eigenvalues in the static limit, and so needn't be the mean index squared. At 589 nm the three polarisations have indices of 3.05, 3.16 and 3.48, and coefficients 4πk/λ of 2.3, 0.65 and 3.5 per μm. The onsets that are given for single polarisations are for linear ones, which needn't be these. Where the polarisations differ much, a real film or powder can be far from their mean, depending on its grains' size and orientation.", "Sunlight (AM1.5G) offers 23.0 mA/cm² above the band gap of 1.68 eV, of which a film 500 nm thick on a mirror, with no reflection at its front, absorbs 13.1 by direct transitions. With only the radiative loss of a perfect absorber with that gap, a film's efficiency would be 16.5%. With so indirect a gap a real film also absorbs with a phonon's help, as silicon does, and could be far more efficient.", "A first run for the transitions at the least direct gap, which isn't listed, settled in another electronic state. It was repeated from the ground state's saved density, and its time includes finding that density again. That density is from an SCF without the optical output, with a smearing of 0.05 eV, starting moments of up to 3.00 μB (the ground state's reach 3.00) and the setting mixing: {negative_modes: turned}. The listed iterations are the optical run's alone. In a magnet one shift for all transitions is crude, and those within an ion's own shell, which colour many such crystals, are missing. With Tl and Np, spin–orbit coupling could lower the edge by anything from almost nothing to about 1.2 eV, and no value from this spectrum is corrected for that. If p, d or f levels of Tl and Np form a band edge, spin–orbit coupling mixes them, which can brighten a weak or forbidden transition, though not one that parity forbids, and can shrink the spread between polarisations. r²SCAN misplaces the f levels of Np, so the transitions from or to them are unreliable.", "The remaining notes are on the crystal's structure and ground state.", "A run with spin–orbit coupling can settle in several states, so it was started both afresh and from the saved density of a run without the coupling. The start from the density gives the values with the coupling, since it ended 109 meV per Np atom below the fresh start, which had a gap of 0.54 eV. These starts can't rule out a still lower state. Each run that read the density was on the DFT code, and its time includes a repeat of the run that saved it."]}, "run_times": {"this_property": ["HSE06 single point with band energies, with its SCF unconverged (9 atoms, 36 k-points, bands at 6 k-points, spin-polarised): 23 s on 16 vCPUs (AMD EPYC).", "HSE06 single point with band energies, 2 runs (9 atoms, 36 k-points, bands at 6 k-points, spin-polarised): 3.3 to 8.6 min each on 16 vCPUs.", "PBEsol+U single point, 2 runs (9 atoms, 12 k-points, spin-polarised): 7 to 28 s each on 4 vCPUs.", "PBEsol+U search for the lowest filling of the orbitals (9 atoms, 12 k-points, spin-polarised, light settings): 1.9 min on 4 vCPUs (Intel Xeon).", "r²SCAN single point with independent-particle optics, 2 runs (9 atoms, 288 k-points, spin-polarised): 3.0 min (1 k-point for the optics, 26 empty bands) and 4.9 min (53 empty bands, k·p interpolation between the k-points) on 16 vCPUs.", "Together these used 5.6 vCPU-hours."]}}